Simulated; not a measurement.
{"formula": "AgCrS2", "space_group": "P6_3/mmc", "property": "effective masses", "method": {"name": "r²SCAN without spin–orbit coupling or phonons, as the bare bands' conductivity masses, averaged over each edge's carriers at 300 K", "program": "The DFT code and BoltzTraP2 26.3.1", "known_error": "We have no test on magnets, whose masses depend strongly on the functional."}, "notes": ["A carrier's mass is the harmonic mean over directions.", "The distance to the next band is the least at one k-point, among the states within 0.1 eV of the edge.", "Spin–orbit coupling splits a degenerate valence top, and can make the holes' density-of-states mass lighter.", "The moments are held in their order, which a real crystal may have lost at 300 K. Another order, even of nearly the same energy, can halve or double a heavy mass.", "Coordinates of k are in the reciprocal axes of the conventional cell.", "The remaining notes are on the crystal's structure and ground state.", "r²SCAN can choose the wrong magnetic order, or give one to a crystal that really has none."], "caution": "The crystal's structure or ground state is in some doubt; see the notes after the results.", "values": {"electron_mass_mₑ": 0.66, "electron_masses_by_direction_mₑ": {"in the ab plane": 0.64, "along c": 0.7}, "electron_density_of_states_mass_mₑ": 2.2, "effective_density_of_conduction_states_at_300_K_per_cm3": 8.1e+19, "conduction_bottom_at": "near k = (0.32, 0, 0.04)", "distance_to_the_next_conduction_band_of_its_spin_eV": 0.5, "hole_mass_mₑ": 1.7, "hole_masses_by_direction_mₑ": {"in the ab plane": 2.0, "along c": 1.4}, "hole_density_of_states_mass_mₑ": 2.3, "effective_density_of_valence_states_at_300_K_per_cm3": 8.6e+19, "valence_top_at": "Γ", "distance_to_the_next_valence_band_of_its_spin_eV": 0.0}, "structure": {"cell": {"a": 3.527, "c": 14.537}, "sites": [["Ag", "2c", "1/3", "2/3", 0.25], ["Cr", "2a", 0, 0, 0], ["S", "4f", "1/3", "2/3", 0.0875]], "relaxed_in": "r²SCAN", "starting_structure": "a calculated one from the Alexandria database"}, "ground_state": {"method": "r²SCAN", "program": "dft", "energy_above_hull_meV_per_atom": 0, "magnetic_order": "antiferromagnetic"}, "notes_on_the_results": {"notes": ["Two bands of one spin meet at the valence top, to within 5 meV.", "The remaining notes are on the crystal's structure and ground state.", "Without a U, the gap in r²SCAN of a compound with moments on an open d shell can be several times too narrow."]}, "run_times": {"this_property": ["r²SCAN single point with band energies, 5 runs (8 atoms, 432 k-points, spin-polarised): from 8 s (bands at 239 k-points) to 14 s (bands at 320 k-points) on 16 vCPUs (AMD EPYC), summing to 58 s.", "r²SCAN single point with band energies (8 atoms, 432 k-points, bands at 1 k-point, spin-polarised): 16 s on 4 vCPUs (AMD EPYC).", "BoltzTraP2, band interpolation and Boltzmann transport (8 atoms, 12 bands, 514 irreducible k-points): 11 s on 4 vCPUs (AMD EPYC).", "Together these used 17 vCPU-minutes."]}}